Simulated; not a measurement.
{"formula": "Co3Ni2Pt4", "space_group": "C2/m", "property": "magnetic ground state among collinear orders", "method": {"name": "r²SCAN", "program": "dft", "known_error": "On metals of V to Ni other than oxides and halides in our tests, it told rightly whether a magnet has a net moment or is an antiferromagnet in 82 of 96, made strong magnets' net moments 14% too large on average, and gave moments to 13 of 22 that have no magnetic order. Its competing phases and elements may have used any of our builds. Put on one zero, their energies agreed within 0.13 meV per atom in nine of ten, but about one magnetic run in fifty ended in another state."}, "notes": ["The moments are spins alone, and a site's is that within a sphere whose radius is about 0.4 of its atom's shortest bond.", "A label such as Co1 counts that element's sites, in the structure's order.", "The values with spin–orbit coupling rest on a further run, with no atom moved and the spins started along c. All the others leave it out.", "Moments that are too large can reverse the polarisation's sign, as they do in iron.", "r²SCAN puts the magnetic metals Cr, Fe and Co too low in energy beside many of their compounds, so one that has been made can seem unstable, most of all where that element is among its competing phases.", "In our tests r²SCAN made most magnetic metals' net moments too large, a few by over half. A weak moment can be several times too large, and even a large one may not be real."], "caution": "Some of these results are doubtful; see the notes after them.", "values": {"magnetic_order": "ferromagnetic", "kind_of_order_is_decided_in_this_method": true, "net_moment_μB_per_formula_unit": 9.28, "magnetisation_T": 0.92, "site_moments_μB": {"Co1": 2.16, "Co2": 2.16, "Ni": 0.91, "Pt1": 0.39, "Pt2": 0.39}, "spin_polarisation_at_fermi_level_percent": -65, "with_spin_orbit": {"sizes_of_spin_moments_μB": {"Co": 2.15, "Ni": 0.89, "Pt": 0.38}, "net_spin_moment_μB_per_formula_unit": 9.17}, "without_it_on_the_same_k_points": {"sizes_of_spin_moments_μB": {"Co": 2.16, "Ni": 0.91, "Pt": 0.39}, "net_spin_moment_μB_per_formula_unit": 9.29}, "list_of_orders": [{"order": "parallel spins", "energy_meV_per_magnetic_atom": 0}, {"order": "spins opposed in none of the Co2–Ni pairs at 2.54 Å, none of the Co2–Co2 pairs at 2.57 Å, none at 2.63 Å and all of the Co1–Ni pairs at 2.73 Å", "energy_meV_per_magnetic_atom": 80}, {"order": "spins opposed in none of the Co2–Ni pairs at 2.54 Å, none of the Co2–Co2 pairs at 2.57 Å, all at 2.63 Å and none of the Co1–Ni pairs at 2.73 Å", "energy_meV_per_magnetic_atom": 106}, {"order": "spins opposed in all of the Co2–Ni pairs at 2.54 Å, none of the Co2–Co2 pairs at 2.57 Å, none at 2.63 Å and none of the Co1–Ni pairs at 2.73 Å (0.6 μB on Ni)", "energy_meV_per_magnetic_atom": 126}]}, "structure": {"cell": {"a": 8.142, "b": 3.797, "c": 7.867, "beta": 105.76}, "sites": [["Co", "2a", 0, 0, 0], ["Co", "4i", 0.3322, 0, 0.4491], ["Ni", "4i", 0.3285, 0, 0.7709], ["Pt", "4i", 0.0079, 0, 0.3338], ["Pt", "4i", 0.3327, 0, 0.112]], "relaxed_in": "r²SCAN", "starting_structure": "a calculated one from the Alexandria database"}, "ground_state": {"method": "r²SCAN", "program": "dft", "energy_above_hull_meV_per_atom": 19}, "notes_on_the_results": {"notes": ["By their coarse meshes of k-points, the list's energies can be several meV off.", "The polarisation is averaged over about 0.1 eV, and is negative since it favours the minority spin.", "This is the lowest state found from 26 collinear starts. The list's distances and energies, per Co or Ni atom, are from rougher runs with fewer k-points, on the structure relaxed from parallel spins. With the two compared states relaxed and with the full k-points, the best other state lies 75 meV per Co or Ni atom higher. The list leaves out further states, from +119 up."]}}